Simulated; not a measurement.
{"formula": "C6H4F2", "space_group": "P2_1/c", "property": "Bader charges", "method": {"name": "r²SCAN+rVV10, with Bader's analysis of the density", "program": "our DFT code", "known_error": "In our tests on over 100 crystals, our DFT code's and VASP's mean charges of an element differed by 0.01 e in the median, and by about 0.3 e at most, in perchlorates, where our DFT code's match a calculation with all the electrons."}, "notes": ["Sites are numbered by element in the order of the structure's list, and are given only where an element's atoms differ by 0.05 e or more.", "A Bader charge is not an oxidation state: in a salt it's usually smaller, and in an alloy it also counts how the atoms share the space.", "Our own script averages the atoms' charges, and gives any maximum of the density on a bond between two like atoms of a non-metal or metalloid to those atoms.", "The remaining notes are on the crystal's structure and ground state.", "In a crystal of molecules, the gap in r²SCAN+rVV10 was typically 35 to 45% narrower than by G₀W₀ in our tests."], "structure": {"cell": {"a": 5.744, "b": 6.085, "c": 6.877, "beta": 100.75}, "sites": [["C", "4e", 0.0612, 0.204, 0.0896], ["C", "4e", 0.1659, 0.66, 0.5108], ["C", "4e", 0.2314, 0.0398, 0.1005], ["H", "4e", 0.1043, 0.1367, 0.6569], ["H", "4e", 0.4104, 0.0654, 0.1799], ["F", "4e", 0.3314, 0.6792, 0.0245]], "relaxed_in": "r²SCAN+rVV10", "starting_structure": "a measured one from the Crystallography Open Database"}, "values": {"mean_charges_e": {"C": 0.16, "H": 0.1, "F": -0.69}, "charges_of_unlike_sites_e": {"C1": 0.02, "C2": 0.45, "C3": 0.02}, "mean_basin_volumes_Å3": {"C": 10.3, "H": 6.1, "F": 15.8}}, "ground_state": {"method": "r²SCAN+rVV10", "program": "our DFT code", "energy_above_hull_meV_per_atom": 253, "magnetic_order": "none"}, "notes_on_the_results": {"notes": ["The remaining notes are on the crystal's structure and ground state.", "Its volume ends 12% smaller and its cell's b ends 7% shorter than in the measured structure from which it began. The calculation leaves out thermal and zero-point expansion."]}, "run_times": {"this_property": ["Our DFT code, r²SCAN+rVV10 single point with Bader charges (24 atoms, 160 k-points): 9 s on 16 vCPUs (AMD EPYC)."]}}